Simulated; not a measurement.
{"material": "amorphous Ge₃₂S₃₇Se₃₁", "family": "selector and phase-change alloys", "design": {"base": "Ge", "second": "Se", "second_percent": 31, "third": "S", "third_percent": 37, "fourth": null, "fourth_percent": 0}, "nominal_atomic_percent": {"Ge": 32.0, "S": 37.0, "Se": 31.0}, "method": "One cell of this glass, which learned potentials quenched from the melt and DFT then relaxed. One cell's values scatter about the glass's. The melts were cooled under a load, which was chosen to bring six trial glasses near their measured densities. So fast a quench leaves more disorder than a real glass has, and the composition may really crystallise or unmix. VASP then calculated the cells in r²SCAN+rVV10 at one k-point, without spin. A cell counts as relaxed if no force is over 0.15 eV/Å. A learned potential proposes how the ions follow a strain or a field, and directions in which it slides are pinned. That can leave one cell's modulus a fifth too high. The moduli are Voigt's averages, an upper bound. Neighbours are counted within 0.4 Å of the sum of their covalent radii but not across four-membered rings, and their means are over the atoms. The mean bond length averages each kind of bond's median. The formation energy is from the elements' crystals and molecules, whose runs had their own cutoff and k-meshes, with no correction. The electrons' responses are plain r²SCAN's. The spectrum is of independent electrons on a finer mesh, with the empty bands raised by HSE06's shift. Tauc's line is fitted where α is 100,000 to 400,000 per cm. The index is at 1550 nm, from that spectrum alone. The index leaves out the defects' absorption, below the Tauc gap or under 0.25 eV in r²SCAN. A nearly gapless cell's index can be a fifth from the others'.", "check_against_measurements": {"summary": "Against measurements on chalcogenide films and glasses, this method's mean error, and its root-mean-square error in a change, were: density 3% low and 4% (32 cases, and 1 with no value); Young's modulus 14% low and 20% (32 cases); index 7% high and 11% (18 cases); dielectric constant κ 4% high and 24% (8 cases, and 2 with no value); Tauc gap 22% low and 29% (27 cases). Over amorphous materials of all sorts, they were 1% high and 2% for 50 bond lengths, and 1% high and 13% for 53 coordination numbers. Between like materials the Tauc gap did no better than predicting no change. There were too few cases to judge dielectric constant κ. No formation energy or thermal conductivity was compared.", "properties": {"density": {"bar": "met", "least_change_taken_as_resolved": "10%"}, "Young's modulus": {"bar": "missed, with an error in a change of 20%, against a bar of 13% and 44% for predicting no change", "least_change_taken_as_resolved": "22%"}, "refractive index": {"bar": "missed, with an error in a change of 11%, against a bar of 3.5% and 22% for predicting no change", "least_change_taken_as_resolved": "13%"}, "mean bond length": {"bar": "missed, with an error in a change of 2.7% among films, against a bar of 2% and 22% for predicting no change", "least_change_taken_as_resolved": "4%"}, "mean coordination number": {"bar": "missed, with an error in a change of 13% (15% among films), against a bar of 10% and 69% for predicting no change", "least_change_taken_as_resolved": "17%"}}, "failed": {"Tauc gap, between like materials": "an error in a change of 29%, against a bar of 9% and 24% for predicting no change"}}, "atoms_in_the_cell": {"Ge": 32, "S": 37, "Se": 31}, "density_g_per_cm3": 3.301, "youngs_modulus_gpa": 13.918, "mean_coordination": 2.62, "mean_bond_length_angstrom": 2.295, "formation_energy_ev_per_atom": -0.239, "static_dielectric_constant": 6.407, "refractive_index": 2.18, "tauc_gap_ev": 1.67, "bulk_modulus_gpa": 10.159, "shear_modulus_gpa": 5.472, "electronic_dielectric_constant": 4.736, "hse06_gap_between_levels_at_gamma_ev": 2.16, "failures": [], "structure_from_the_learned_potential": {"cubic_cell_side_angstrom": 14.34, "positions_angstrom": {"Ge": [[2.609, 0.482, 10.147], [12.856, 5.027, 10.797], [13.552, 9.377, 7.116], [4.87, 7.442, 5.235], [13.417, 3.396, 5.808], [8.647, 0.823, 3.486], [2.718, 3.565, 14.315], [9.742, 6.391, 0.112], [3.025, 6.209, 2.347], [8.787, 3.696, 1.067], [1.268, 0.593, 13.341], [11.241, 7.482, 11.452], [2.472, 12.953, 4.209], [10.214, 2.769, 10.229], [7.891, 2.139, 12.037], [5.075, 9.675, 7.235], [9.245, 12.392, 1.545], [11.837, 12.45, 7.452], [10.488, 9.604, 8.941], [3.21, 8.269, 14.085], [7.172, 9.5, 10.052], [6.299, 9.481, 12.939], [1.918, 3.373, 6.234], [9.329, 9.597, 1.017], [13.644, 11.713, 4.499], [6.164, 13.879, 10.777], [4.808, 2.197, 8.012], [1.195, 12.606, 1.737], [3.737, 12.973, 7.506], [7.957, 3.72, 6.622], [10.7, 1.396, 6.641], [0.332, 5.949, 7.939]], "S": [[12.29, 2.875, 10.993], [2.346, 5.314, 7.227], [2.073, 0.128, 2.622], [5.829, 1.71, 11.48], [6.637, 10.829, 8.337], [4.572, 7.308, 1.21], [10.126, 11.302, 14.148], [4.339, 13.164, 5.354], [1.306, 8.644, 0.892], [11.755, 9.541, 10.792], [3.263, 1.451, 13.843], [7.758, 5.668, 0.819], [2.828, 6.983, 4.423], [2.498, 11.171, 2.865], [5.45, 9.6, 5.027], [0.683, 0.861, 11.21], [3.286, 2.549, 9.601], [0.528, 4.928, 9.913], [1.001, 6.682, 1.422], [8.548, 5.987, 6.681], [0.737, 3.631, 4.336], [6.109, 5.879, 4.252], [9.292, 7.404, 12.513], [10.716, 7.913, 1.415], [10.089, 3.188, 7.929], [11.596, 12.212, 5.258], [0.511, 8.123, 8.438], [1.911, 13.99, 8.186], [11.259, 6.097, 9.684], [0.693, 13.102, 5.532], [8.79, 8.217, 9.268], [7.211, 8.95, 0.589], [9.194, 10.681, 2.972], [11.994, 0.276, 8.06], [11.724, 2.289, 4.879], [7.606, 10.864, 11.771], [13.419, 12.127, 2.317]], "Se": [[3.49, 3.89, 2.222], [3.986, 2.38, 5.762], [6.61, 13.961, 3.054], [10.94, 4.366, 0.305], [12.762, 5.548, 6.597], [10.453, 14.295, 2.225], [9.849, 11.848, 8.589], [4.892, 7.377, 7.634], [3.107, 10.75, 7.954], [6.426, 3.785, 8.561], [1.147, 12.589, 13.727], [8.706, 4.232, 11.281], [3.846, 13.198, 11.266], [12.97, 6.471, 12.7], [13.984, 1.678, 0.33], [9.406, 0.663, 10.896], [14.319, 9.469, 4.88], [4.165, 10.368, 13.523], [8.494, 3.181, 3.387], [3.912, 4.876, 12.688], [5.725, 14.257, 8.17], [0.261, 2.19, 7.435], [0.34, 3.84, 14.083], [8.212, 6.455, 4.566], [13.728, 11.397, 8.371], [5.798, 7.943, 11.151], [11.323, 8.651, 6.958], [7.03, 12.997, 0.964], [7.71, 1.894, 0.053], [2.555, 6.721, 12.333], [8.811, 0.233, 5.833]]}}, "structure_relaxed_by_dft": {"cubic_cell_side_angstrom": 14.419, "positions_angstrom": {"Ge": [[2.659, 0.475, 10.277], [12.957, 5.027, 10.826], [13.654, 9.419, 7.144], [4.755, 7.509, 5.142], [13.548, 3.357, 5.892], [8.708, 0.882, 3.551], [2.731, 3.576, 14.355], [9.755, 6.431, 0.056], [2.933, 6.251, 2.313], [8.983, 3.671, 1.036], [1.301, 0.584, 13.462], [11.356, 7.496, 11.5], [2.522, 12.981, 4.334], [10.298, 2.81, 10.197], [8.008, 2.234, 12.087], [5.097, 9.717, 7.167], [9.023, 12.445, 1.582], [11.92, 12.522, 7.515], [10.649, 9.659, 9.048], [3.217, 8.307, 14.152], [7.22, 9.595, 9.891], [6.223, 9.546, 12.769], [1.962, 3.317, 6.341], [9.128, 9.639, 0.963], [13.744, 11.81, 4.577], [6.249, 14.119, 10.992], [4.861, 2.147, 8.125], [1.252, 12.713, 1.828], [3.833, 13.014, 7.689], [7.917, 3.774, 6.656], [10.774, 1.425, 6.699], [0.395, 5.966, 7.974]], "S": [[12.392, 2.861, 10.971], [2.419, 5.279, 7.292], [2.193, 0.116, 2.741], [5.887, 1.877, 11.673], [6.936, 10.707, 7.963], [4.541, 7.367, 1.258], [9.866, 11.401, 14.206], [4.389, 13.129, 5.514], [1.285, 8.713, 0.84], [11.976, 9.535, 10.849], [3.305, 1.447, 13.951], [7.794, 5.536, 0.654], [2.71, 6.948, 4.41], [2.508, 11.217, 2.947], [5.17, 9.713, 4.932], [0.713, 0.822, 11.324], [3.317, 2.535, 9.695], [0.575, 4.972, 9.968], [0.953, 6.746, 1.313], [8.329, 6.038, 6.93], [0.799, 3.558, 4.421], [6.147, 6.049, 4.185], [9.389, 7.504, 12.539], [10.526, 7.986, 1.468], [10.206, 3.269, 7.923], [11.674, 12.301, 5.315], [0.57, 8.158, 8.435], [1.971, 14.003, 8.336], [11.37, 6.126, 9.711], [0.733, 13.163, 5.649], [8.946, 8.281, 9.417], [7.122, 8.837, 0.302], [8.87, 10.676, 2.937], [12.026, 0.274, 8.149], [11.853, 2.269, 4.937], [7.494, 10.996, 11.632], [13.532, 12.28, 2.398]], "Se": [[3.395, 3.929, 2.2], [4.026, 2.298, 5.876], [6.607, 14.174, 3.216], [11.1, 4.505, 0.304], [12.913, 5.544, 6.624], [10.412, 14.208, 2.324], [10.013, 11.92, 8.783], [4.82, 7.426, 7.537], [3.328, 10.807, 8.286], [6.505, 3.688, 8.68], [1.177, 12.67, 13.897], [8.872, 4.313, 11.322], [3.946, 13.339, 11.437], [13.069, 6.466, 12.749], [14.105, 1.729, 0.33], [9.382, 0.723, 10.791], [0.009, 9.555, 4.914], [4.104, 10.403, 13.464], [8.703, 3.251, 3.378], [3.979, 4.881, 12.771], [5.817, 14.314, 8.313], [0.283, 2.157, 7.551], [0.377, 3.838, 13.987], [8.173, 6.666, 4.828], [13.822, 11.444, 8.406], [5.731, 8.073, 10.915], [11.413, 8.719, 7.022], [6.838, 13.226, 1.092], [8.139, 1.761, 14.408], [2.634, 6.742, 12.407], [8.878, 0.265, 5.892]]}}, "run_times": ["melt and quench on a learned NEP in LAMMPS, and an anneal on PET-MAD-S 1.6, 6 runs (100 atoms): 721 to 1,568 s each on 4 vCPUs (AMD EPYC, Intel Xeon).", "r²SCAN+rVV10 relaxation in VASP, 6 runs (100 atoms): 232 to 3,682 s each on 16 vCPUs (AMD EPYC, Intel Xeon).", "r²SCAN response to a field in VASP, 4 runs (100 atoms): 1,470 to 2,610 s each on 16 vCPUs (AMD EPYC).", "r²SCAN+rVV10 force constants in VASP, 4 runs (100 atoms): 786 to 1,224 s each on 16 vCPUs (AMD EPYC).", "r²SCAN+rVV10 elastic constants in VASP, 6 runs (100 atoms): 800 to 1,277 s each on 16 vCPUs (AMD EPYC, Intel Xeon).", "HSE06 levels in VASP, 4 runs (100 atoms): 157 to 218 s each on 16 vCPUs (AMD EPYC, Intel Xeon).", "r²SCAN optical spectrum in VASP, 4 runs (100 atoms): 610 to 908 s each on 16 vCPUs (AMD EPYC, Intel Xeon)."]}